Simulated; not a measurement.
{"formula": "Bi4GeS7", "space_group": "Cm", "property": "surface energy and band edges", "of": {"face": "(2 0 -1)", "terminations": ["Ge, with S at 0.43 Å, S at 1.88 Å, Bi at 2.26 Å and S at 3.18 Å beneath it as cut", "S, with Bi at 1.57 Å and S at 3.29 Å beneath it as cut"]}, "method": {"name": "r²SCAN+rVV10 on a slab", "program": "dft"}, "notes": ["The cut isn't flat, but goes round some atoms.", "The slab's two sides differ, so its energy and stress are their means, and any pair of numbers is in the order of the terminations.", "The slab is bare and stoichiometric. A learned potential (PET-OMat) chose its cut.", "The values leave out spin–orbit coupling.", "The remaining notes are on the crystal's structure and ground state.", "The ground state's two gaps alone don't show whether spin–orbit coupling has inverted the bands.", "Without spin–orbit coupling, the gap in r²SCAN+rVV10 of a compound of Pb, Bi or Po can be far wider than the real one, as it is in PbTe and Bi₂Te₃.", "With spin–orbit coupling a gap in r²SCAN+rVV10 is usually too narrow, unless the bands are inverted, so it needn't be nearer the real one than the gap without."], "caution": "Some of these results are doubtful; see the notes after them.", "structure": {"cell": {"a": 12.954, "b": 3.948, "c": 11.982, "beta": 105.05}, "sites": [["Bi", "2a", 0, 0, 0], ["Bi", "2a", 0.1419, 0, 0.426], ["Bi", "2a", 0.3061, 0, 0.1527], ["Bi", "2a", 0.6611, 0, 0.7484], ["Ge", "2a", 0.8962, 0, 0.5712], ["S", "2a", 0.0243, 0, 0.7722], ["S", "2a", 0.2789, 0, 0.6389], ["S", "2a", 0.3456, 0, 0.9436], ["S", "2a", 0.5272, 0, 0.5316], ["S", "2a", 0.662, 0, 0.0276], ["S", "2a", 0.7525, 0, 0.3532], ["S", "2a", 0.9615, 0, 0.2131]], "relaxed_in": "r²SCAN+rVV10", "starting_structure": "a calculated one from the Alexandria database", "slab": {"atoms": 36, "thickness_A": 18.7, "surface_cell": {"a": 3.95, "b": 12.21, "gamma": 80.7}}}, "values": {"mean_surface_energy_J_per_m2": null, "ionisation_energy_eV": null, "electron_affinity_eV": null}, "ground_state": {"method": "r²SCAN+rVV10", "program": "dft", "energy_above_hull_meV_per_atom": 49, "magnetic_order": "none"}, "notes_on_the_results": {"notes": ["As cut, the slab seems to have an electric field inside, from a polar cut or from charge that passes between its sides, and it wasn't relaxed. Another termination of this face needn't have one. Such a field tilts a slab's levels, and makes its energy depend on its thickness. So its figures are unreliable, and none is given as a value.", "The cut breaks 6.3 Ge–S (2.55 to 2.72 Å) and 4.2 Bi–S (2.68 to 2.73 Å) bonds per nm², besides 4.2 Bi–S (3.32 Å) contacts, for the two new faces together.", "The remaining notes are on the crystal's structure and ground state.", "The crystal's relaxation moved far from the starting structure.", "The crystal's strongest bonds, judged by their lengths, formed layers before its relaxation, and now form a three-dimensional network."], "on_the_method": {"known_error": "None applies, since it gives no value."}}, "run_times": {"this_property": ["The learned potential PET-OMat, first guess at the structure, which DFT may not use (12 atoms): 14 s on 4 vCPUs (AMD EPYC).", "The learned potential PET-OMat, screening and relaxations of candidate slabs, 6 runs (at most 128 atoms): from 57 s (1 face) to 3.8 min (14 faces) on 16 vCPUs, summing to 10 min.", "r²SCAN+rVV10 single point, 36 runs: from 9 s (24 atoms, 21 k-points) to 6.9 min (120 atoms, 28 k-points, cell with vacuum) on 16 vCPUs (AMD EPYC), summing to 49 min.", "r²SCAN+rVV10 single point, 5 runs (12 atoms): from 15 s (48 k-points) to 18 s (60 k-points) on 4 vCPUs (AMD EPYC), summing to 83 s.", "r²SCAN+rVV10 relaxation in a fixed cell, 6 runs (cell with vacuum): from 64 s (36 atoms, 5 k-points, 14 steps) to 12 min (120 atoms, 6 k-points, 16 steps) on 16 vCPUs (AMD EPYC), summing to 21 min.", "r²SCAN+rVV10 single point with band energies, 3 runs (cell with vacuum): from 1.7 min (60 atoms, 16 k-points, bands at 16 k-points) to 5.0 min (120 atoms, 8 k-points, bands at 11 k-points) on 16 vCPUs (AMD EPYC), summing to 11 min.", "r²SCAN+rVV10 single point with band energies, 2 runs (12 atoms, bands at 1 k-point): 11 s (36 k-points) and 17 s (81 k-points) on 4 vCPUs (AMD EPYC).", "HSE06 single point with band energies (12 atoms, 81 k-points, bands at 6 k-points): 59 s on 16 vCPUs (AMD EPYC).", "HSE06 single point (72 atoms, 4 k-points, cell with vacuum): 7.5 min on 16 vCPUs (AMD EPYC).", "Together these used 26 vCPU-hours.", "These runs were for 10 cuts of its faces together."]}}